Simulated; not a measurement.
{"formula": "MoMnP", "space_group": "Pnma", "property": "magnetic moments under pressure", "method": {"name": "r²SCAN, from cells of slightly less and more volume with the shape and atoms relaxed, at 0 K", "program": "dft", "known_error": "In our tests of r²SCAN on three strongly magnetic metals, the net moment's fall with pressure was within 12% of the measured one in two of them, but three times too small in YFe₂, and in 29 crystals whose d ln m/d ln V was 1 or more, another meta-GGA found no magnetic order in half, and typically differed by a factor of two in the rest."}, "notes": ["r²SCAN can give V, Cr or Mn moments that are too large, or that the real metal lacks, and may then make it far too soft. In one test, on ten metals in which a third or more of the atoms were of those elements and had at least 1 μB, three bulk moduli were 24 to 43% below the measured ones, and the rest within 18%.", "The remaining notes are on the crystal's structure and ground state.", "r²SCAN can give a metal moments that are too large, or that the real one lacks, and can choose the wrong order."], "values": {"log_moment_slope_with_log_volume": 2.15, "hydrostatic_bulk_modulus_GPa": 198}, "structure": {"cell": {"a": 5.844, "b": 3.699, "c": 7.053}, "sites": [["Mo", "4c", 0.0412, 0.25, 0.1687], ["Mn", "4c", 0.1385, 0.25, 0.5544], ["P", "4c", 0.2524, 0.25, 0.8664]], "relaxed_in": "r²SCAN", "starting_structure": "a calculated one, made by putting other elements into a structure from the Materials Project or the Crystallography Open Database and relaxing it with the learned potential PET-OMat"}, "ground_state": {"method": "r²SCAN", "program": "dft", "energy_above_hull_meV_per_atom": 9, "magnetic_order": "antiferromagnetic"}, "notes_on_the_results": {"notes": ["With 2% less and more volume (steps of 0.02 in ln V), and the shape and atoms relaxed, in the same magnetic order, the pressure changes by +4.15 and −3.77 GPa, which is a bulk modulus of 198 GPa. Each 1% of volume changes a by 0.31%, b by 0.26% and c by 0.43%.", "The integral of the spin density's size, which is 1.05 μB per atom, changes by −4.39% when squeezed and by +4.20% when stretched, so d ln m/d ln V is 2.15."]}, "run_times": {"this_property": ["r²SCAN relaxation in a fixed cell, 8 runs (12 atoms, 540 k-points, spin-polarised): from 23 s (1 step) to 52 s (3 steps) on 16 vCPUs (AMD EPYC), summing to 4.7 min."]}}